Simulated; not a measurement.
{"formula": "Fe5As4", "space_group": "I4/m", "property": "magnetic ordering temperature, exchange couplings and magnons", "method": {"name": "r²SCAN linear response, with a classical Monte Carlo", "program": "The DFT code and UppASD 6.0.2"}, "notes": ["These values belong to the calculated collinear order, which may well not be the real one, and another order would have others.", "The spins are turned slightly, with all the electrons free to relax, and the energy is mapped on E = −Σ J e·e over pairs of unit vectors, so a positive J favours parallel spins.", "The Curie–Weiss temperature is much rougher than an ordering temperature, and can have the wrong sign where couplings compete.", "A coupling's neighbours are the number of such pairs that an atom of its first site has, on average.", "An element's sites are numbered as they come in the structure.", "The remaining notes are on the crystal's structure and ground state.", "r²SCAN puts the magnetic metals Cr, Fe and Co too low in energy beside many of their compounds, so one that has been made can seem unstable, most of all where that element is among its competing phases.", "r²SCAN can give a metal moments that are too large, or that the real one lacks, and can choose the wrong order."], "caution": "Some of these results are doubtful; see the notes after them.", "structure": {"cell": {"a": 9.161, "c": 3.143}, "sites": [["Fe", "2a", 0, 0, 0], ["Fe", "8h", 0.3033, 0.3846, 0], ["As", "8h", 0.0657, 0.2776, 0]], "relaxed_in": "r²SCAN", "starting_structure": "a calculated one from the Alexandria database"}, "values": {"curie_temperature_K": 774, "mean_field_temperature_K": 1430, "curie_weiss_temperature_K": 1360, "model_keeps_the_order": true, "magnon_bandwidth_meV": 714, "spin_wave_stiffness_meV_Å2": 312, "exchange_stiffness_pJ_per_m": 11, "mean_spins_with_what_they_induce_μB": {"Fe1": 2.92, "Fe2": 2.1}, "chief_couplings": [{"pair": "Fe1–Fe2", "distance_Å": 2.61, "neighbours": 8, "J_meV": 92.5}, {"pair": "Fe2–Fe2", "distance_Å": 2.95, "neighbours": 2, "J_meV": -10.2}, {"pair": "Fe2–Fe2", "distance_Å": 3.08, "neighbours": 2, "J_meV": 10.4}, {"pair": "Fe2–Fe2", "distance_Å": 3.14, "neighbours": 2, "J_meV": -1.7}, {"pair": "Fe2–Fe2", "distance_Å": 4.18, "neighbours": 1, "J_meV": -1.9}, {"pair": "Fe2–Fe2", "distance_Å": 4.49, "neighbours": 4, "J_meV": 10.5}, {"pair": "Fe2–Fe2", "distance_Å": 5.23, "neighbours": 2, "J_meV": -13.8}, {"pair": "Fe1–Fe1", "distance_Å": 3.14, "neighbours": 2, "J_meV": -10.8}]}, "ground_state": {"method": "r²SCAN", "program": "dft", "energy_above_hull_meV_per_atom": 6, "magnetic_order": "ferromagnetic"}, "notes_on_the_results": {"notes": ["In this calculation it is a metal.", "All of one atom's couplings add up to: Fe1 +745, Fe2 +190 meV. The model fades them out between 12 and 24 Å, and each sum is of the faded ones, though the chief couplings are given whole.", "In the model this order is stable against every small turn, so no spiral, canting or other order lies lower.", "Couplings that oppose this order cancel 30% of those that favour it. The Monte Carlo's figure is sensitive to errors in that share.", "The magnons are from linear spin-wave theory without anisotropy. Their stiffness is the geometric mean of three principal values that run from 260 to 460 meV Å². The higher magnons would be broadened by the electrons' spin flips.", "The response is on a k-mesh of 648 points, with a smearing of 0.1 eV.", "A metal's distant couplings converge slowly. In our test on 142 metals of up to 16 atoms, by the force theorem, a k-mesh 1.5 times as fine, with the couplings faded out by 36 Å, changed the mean-field temperature by a median 1%. It changed those stiffnesses and magnon speeds that we would give as values by a median 3%, and one in ten by over 14%, and it reversed the order's stability against small turns in 9 of the metals.", "The remaining notes are on the crystal's structure and ground state.", "The crystal's relaxation moved far from the starting structure."]}, "run_times": {"this_property": ["r²SCAN single point (9 atoms, 135 k-points, spin-polarised, light settings): 10 s on 4 vCPUs (AMD EPYC).", "r²SCAN single point with exchange couplings (9 atoms, 648 k-points, spin-polarised): 21 min on 4 vCPUs (Intel Xeon).", "UppASD, classical Heisenberg Monte Carlo temperature scan with the model's ground state and spin waves (5 spins and 5,503 couplings per cell, supercells of some thousands of spins): 9.3 min on 4 vCPUs (Intel Xeon).", "Together these used 2.0 vCPU-hours."]}}